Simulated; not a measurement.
{"formula": "Rb2Ca2Si3O9", "space_group": "Pc", "property": "Pockels effect", "method": {"name": "r²SCAN perturbation theory for χ⁽²⁾, the Raman tensors, the Born charges and the vibrations at Γ, in a clamped cell at 0 K and at low optical frequency", "program": "The DFT code, with our own scripts for combining those by Veithen, Gonze and Ghosez's formula", "known_error": "In our tests on ten bulk crystals with gaps over 1.5 eV in r²SCAN, a main entry was typically 16% from the measured one and 0.6 to 1.3 times it, but three or four times off against films of AlN and GaN, and other entries were rougher."}, "notes": ["r is in Voigt's notation, with x along a, y along b and z normal to both. Symmetry gives the entries that aren't listed, and all change sign in the inverted crystal.", "Each largest value is over all polarisations of the light and directions of the field. The field's sense, which isn't given, is the one that makes r positive, and its parts' signs follow that.", "A field E changes the refractive index n by −n³rE/2.", "The electrons' and the ions' parts are given for the six largest entries only.", "The remaining notes are on the crystal's structure and ground state.", "The gap in r²SCAN is typically 20 to 30% too narrow, by our tests."], "structure": {"cell": {"a": 6.605, "b": 7.408, "c": 12.115, "beta": 119.18}, "sites": [["Rb", "2a", 0, 0.0904, 0], ["Rb", "2a", 0.3882, 0.1597, 0.374], ["Ca", "2a", 0.4342, 0.3338, 0.6873], ["Ca", "2a", 0.9028, 0.4349, 0.4184], ["Si", "2a", 0.4357, 0.3625, 0.9572], ["Si", "2a", 0.6758, 0.0848, 0.1804], ["Si", "2a", 0.9907, 0.2433, 0.7246], ["O", "2a", 0.0368, 0.3232, 0.6161], ["O", "2a", 0.2493, 0.2144, 0.8533], ["O", "2a", 0.3017, 0.4933, 0.0067], ["O", "2a", 0.4525, 0.042, 0.6368], ["O", "2a", 0.5515, 0.4653, 0.8849], ["O", "2a", 0.6315, 0.2338, 0.0686], ["O", "2a", 0.7667, 0.1794, 0.3153], ["O", "2a", 0.8277, 0.3532, 0.7642], ["O", "2a", 0.896, 0.0334, 0.6861]], "relaxed_in": "r²SCAN", "starting_structure": "a calculated one from the Materials Project"}, "values": {"largest_r_pm_per_V": 1.59, "largest_n3r_pm_per_V": 6.19, "largest_n3r_over_the_permittivity_along_the_field_pm_per_V": 0.86, "of_the_largest_r": {"light_polarised": "along b", "field": "at θ = 23° from z and φ = 0° from x", "electrons_part_pm_per_V": 0.46, "ions_part_pm_per_V": 1.12, "clamped_permittivity_along_the_field": 7.21, "vibrations_that_give_most": [{"frequency_cm-1": 55, "part_pm_per_V": 0.5, "kinetic_energy": "80% on Rb and 11% on O"}]}, "r_pm_per_V": {"r23": 1.46, "r33": -0.91, "r42": 0.8, "r21": 0.62, "r51": -0.28, "r53": 0.25, "r62": 0.18, "r31": 0.17, "r11": 0.08, "r13": 0.06}, "electrons_parts_pm_per_V": {"r23": 0.5, "r33": -0.32, "r42": 0.5, "r21": 0.0, "r51": -0.1, "r53": -0.08}, "ions_parts_pm_per_V": {"r23": 0.96, "r33": -0.59, "r42": 0.3, "r21": 0.63, "r51": -0.18, "r53": 0.33}, "refractive_indices_for_light_polarised": {"along b": 1.573, "at θ = 22° from z and φ = 0° from x": 1.58, "at θ = 68° from z and φ = 180° from x": 1.584}}, "ground_state": {"method": "r²SCAN", "program": "dft", "energy_above_hull_meV_per_atom": 0, "magnetic_order": "none"}, "notes_on_the_results": {"notes": ["The electrons' response keeps r²SCAN's own gap, which is about 4.8 eV on its k-mesh, though a mesh can miss the band edges. The cell is clamped, as above its acoustic resonances, so the part that a piezoelectric strain adds is left out.", "The product n³r is largest for about the same light and field as r.", "The ratio of n³r to the clamped permittivity along the field is largest for about the same light and field as r."]}, "run_times": {"this_property": ["r²SCAN DFPT Raman tensors and χ⁽²⁾ with their ground state (32 atoms, 18 k-points, further k-points of its own for the field's response): 2.1 min on 16 vCPUs (Intel Xeon).", "r²SCAN DFPT Γ-point phonons, permittivity and Born charges with their ground state (32 atoms, 24 k-points, further k-points of its own for the field's response): 2.3 min on 16 vCPUs (AMD EPYC).", "Together these used 70 vCPU-minutes."]}}